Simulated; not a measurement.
{"series": "Ni through graphene with no defect, under biaxial tension", "what_changes": "the strain", "about": "These values are gathered from the members' own records, and the series may have further members that aren't given here. A pair of members is compared in the methods that have both. The methods disagree on it if two put it in opposite orders, each by more than any stated margin, and it's otherwise too close to tell if one is within that margin. Signs are counted likewise. A percentage is null where the mean size is within the margin. Agreement between methods doesn't show that they're right.", "quantities": [{"quantity": "the barrier for one neutral atom to pass through, from where it lands on the upper face (0 where it falls into the opening; a low one can hide a deep trap, as it leaves out the energy to get away), in eV", "methods_and_checks": ["Plane-wave PAW DFT in our DFT code, on a neutral, free-standing sheet. r²SCAN+rVV10 (in TaS₂ and NbS₂, rev-vdW-DF2) relaxed the minima and paths, which the learned potential PET-MAD-S 1.6 proposed, and the other functionals are single points at its structures. The barriers are unchecked, as we found no measured one for a metal's passage through a known opening. Against related measurements, mostly on supported sheets or bulk crystals, r²SCAN+rVV10 missed two of our marks. Taking a top under the free atom's energy plus 0.3 eV as passable, it gave 4 of 5 reported outcomes (3 of them inferred with DFT's help), but not the only one that was blocked, Au at bilayer silica. For K on graphene it gave a binding 46% (0.46 eV) stronger, and a height just over 7% lower, than those on graphite, against marks of 25% and 7%. It met our marks on 6 bond lengths in graphene's holes (1.2% off on average; 4 are EXAFS fits of N-doped carbon powders) and on adatoms' sites and magnetism (5 of 6 right, but not Co's site). The search can miss a lower path or minimum. A second one, with other random starts and twice the effort, moved 5 of 58 random cases' barriers by over 0.1 eV: one down by 0.4 eV (53%), and four up by 8 to 14%. Another learned potential led DFT to a barrier over 0.1 eV lower in 2 of 27 (by 4 to 5%), and to such a deeper minimum in 1 of 28 (by 7% of its binding). Cells about twice as large moved 10 barriers by 0.05 eV on average (1.5% of their mean, but 45% of the smallest), and their binding energies by up to 7%, though the cases that depend most on the k-mesh weren't among them. In 4 cases VASP, on the same structures, differed by up to 0.02 eV in the barrier (at most 8%) and up to 0.13 eV in the binding energy (29% of that one)."], "members": [{"member": "0%", "r²SCAN+rVV10": 8.36, "HSE06+rVV10": 9.19, "rev-vdW-DF2": 8.19, "RPBE": 7.92}, {"member": "2%", "r²SCAN+rVV10": 6.86, "HSE06+rVV10": 7.23, "rev-vdW-DF2": 7.03, "RPBE": 7.31}, {"member": "4%", "r²SCAN+rVV10": 4.77, "HSE06+rVV10": 5.0, "rev-vdW-DF2": 5.08, "RPBE": 5.47}, {"member": "6%", "r²SCAN+rVV10": 2.86, "HSE06+rVV10": 3.05, "rev-vdW-DF2": 3.13, "RPBE": 3.45}], "agreement": {"margin": 0.1, "all methods": {"on_each_member's_sign": {"agree": 4, "disagree": 0}, "on_each_pair's_order": {"agree": 6, "disagree": 0}}, "HSE06+rVV10 against r²SCAN+rVV10": {"on_each_member's_sign": {"agree": 4, "disagree": 0}, "on_each_pair's_order": {"agree": 6, "disagree": 0}, "mean_difference": 0.405, "mean_absolute_difference_as_percent_of_the_mean_size": 7.1, "mean_absolute_difference_in_changes_between_members_as_percent_of_their_mean_size": 11.1}, "rev-vdW-DF2 against r²SCAN+rVV10": {"on_each_member's_sign": {"agree": 4, "disagree": 0}, "on_each_pair's_order": {"agree": 6, "disagree": 0}, "mean_difference": 0.145, "mean_absolute_difference_as_percent_of_the_mean_size": 4.0, "mean_absolute_difference_in_changes_between_members_as_percent_of_their_mean_size": 8.3}, "RPBE against r²SCAN+rVV10": {"on_each_member's_sign": {"agree": 4, "disagree": 0}, "on_each_pair's_order": {"agree": 6, "disagree": 0}, "mean_difference": 0.325, "mean_absolute_difference_as_percent_of_the_mean_size": 9.5, "mean_absolute_difference_in_changes_between_members_as_percent_of_their_mean_size": 19.2}}}, {"quantity": "the atom's binding energy in the deepest minimum that was found at the opening with the sheet's atoms in their places, from the free atom (positive where it binds), in eV", "methods_and_checks": ["Plane-wave PAW DFT in our DFT code, on a neutral, free-standing sheet. r²SCAN+rVV10 (in TaS₂ and NbS₂, rev-vdW-DF2) relaxed the minima and paths, which the learned potential PET-MAD-S 1.6 proposed, and the other functionals are single points at its structures. The barriers are unchecked, as we found no measured one for a metal's passage through a known opening. Against related measurements, mostly on supported sheets or bulk crystals, r²SCAN+rVV10 missed two of our marks. Taking a top under the free atom's energy plus 0.3 eV as passable, it gave 4 of 5 reported outcomes (3 of them inferred with DFT's help), but not the only one that was blocked, Au at bilayer silica. For K on graphene it gave a binding 46% (0.46 eV) stronger, and a height just over 7% lower, than those on graphite, against marks of 25% and 7%. It met our marks on 6 bond lengths in graphene's holes (1.2% off on average; 4 are EXAFS fits of N-doped carbon powders) and on adatoms' sites and magnetism (5 of 6 right, but not Co's site). The search can miss a lower path or minimum. A second one, with other random starts and twice the effort, moved 5 of 58 random cases' barriers by over 0.1 eV: one down by 0.4 eV (53%), and four up by 8 to 14%. Another learned potential led DFT to a barrier over 0.1 eV lower in 2 of 27 (by 4 to 5%), and to such a deeper minimum in 1 of 28 (by 7% of its binding). Cells about twice as large moved 10 barriers by 0.05 eV on average (1.5% of their mean, but 45% of the smallest), and their binding energies by up to 7%, though the cases that depend most on the k-mesh weren't among them. In 4 cases VASP, on the same structures, differed by up to 0.02 eV in the barrier (at most 8%) and up to 0.13 eV in the binding energy (29% of that one)."], "members": [{"member": "0%", "r²SCAN+rVV10": 1.19, "HSE06+rVV10": 0.57, "rev-vdW-DF2": 1.51, "RPBE": 0.75}, {"member": "2%", "r²SCAN+rVV10": 1.43, "HSE06+rVV10": 0.79, "rev-vdW-DF2": 1.72, "RPBE": 0.98}, {"member": "4%", "r²SCAN+rVV10": 1.66, "HSE06+rVV10": 1.01, "rev-vdW-DF2": 1.94, "RPBE": 1.2}, {"member": "6%", "r²SCAN+rVV10": 1.9, "HSE06+rVV10": 1.23, "rev-vdW-DF2": 2.15, "RPBE": 1.43}], "agreement": {"margin": 0.1, "all methods": {"on_each_member's_sign": {"agree": 4, "disagree": 0}, "on_each_pair's_order": {"agree": 6, "disagree": 0}}, "HSE06+rVV10 against r²SCAN+rVV10": {"on_each_member's_sign": {"agree": 4, "disagree": 0}, "on_each_pair's_order": {"agree": 6, "disagree": 0}, "mean_difference": -0.645, "mean_absolute_difference_as_percent_of_the_mean_size": 41.7, "mean_absolute_difference_in_changes_between_members_as_percent_of_their_mean_size": 6.8}, "rev-vdW-DF2 against r²SCAN+rVV10": {"on_each_member's_sign": {"agree": 4, "disagree": 0}, "on_each_pair's_order": {"agree": 6, "disagree": 0}, "mean_difference": 0.285, "mean_absolute_difference_as_percent_of_the_mean_size": 18.4, "mean_absolute_difference_in_changes_between_members_as_percent_of_their_mean_size": 9.3}, "RPBE against r²SCAN+rVV10": {"on_each_member's_sign": {"agree": 4, "disagree": 0}, "on_each_pair's_order": {"agree": 6, "disagree": 0}, "mean_difference": -0.455, "mean_absolute_difference_as_percent_of_the_mean_size": 29.4, "mean_absolute_difference_in_changes_between_members_as_percent_of_their_mean_size": 4.2}}}]}